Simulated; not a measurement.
{"formula": "In2Ga7", "space_group": "P-31m", "property": "electric field gradients and quadrupole couplings", "method": {"name": "r²SCAN", "program": "dft", "known_error": "In our tests on 74 crystals, 83 quadrupole couplings of various elements lay typically 10% from the measured ones, and within 25% four times in five, though small ones can be far off."}, "notes": ["The gradients are for atoms at rest. Vzz is the tensor's principal value of largest size. A coupling is the size of eQVzz/h, for the isotope's tabulated quadrupole moment Q (Stone, IAEA, INDC(NDS)-0833, 2021). A site's number counts its element's sites in the structure's order.", "Spin–orbit coupling is left out, which can move the gradients at and beside In. In our tests it moved some heavy elements' by next to nothing, and Bi's in Bi₂Se₃ by over half."], "caution": "Some of these results are doubtful; see the notes after them.", "values": {"sites": {"In": {"Vzz_1e21_V_per_m2": -10.5, "asymmetry": 0.0, "isotope": "115In", "quadrupole_coupling_size_MHz": 196, "highest_NQR_line_MHz": 32.7}, "Ga1": {"Vzz_1e21_V_per_m2": -7.69, "asymmetry": 0.0, "Vzz_axis": "along c", "isotope": "69Ga", "quadrupole_coupling_size_MHz": 31.8, "highest_NQR_line_MHz": 15.9}, "Ga2": {"Vzz_1e21_V_per_m2": -7.1, "asymmetry": 0.26, "Vzz_axis": "at 44° to its shortest bond (to Ga)", "isotope": "69Ga", "quadrupole_coupling_size_MHz": 29.3, "highest_NQR_line_MHz": 14.8}}}, "structure": {"cell": {"a": 6.071, "c": 5.782}, "sites": [["In", "2c", "1/3", "2/3", 0], ["Ga", "1a", 0, 0, 0], ["Ga", "6k", 0.3184, 0, 0.3457]], "relaxed_in": "r²SCAN", "starting_structure": "a calculated one from the Alexandria database"}, "ground_state": {"method": "r²SCAN", "program": "dft", "energy_above_hull_meV_per_atom": 96, "magnetic_order": "none"}, "notes_on_the_results": {"notes": ["By Löwdin's projections, Ga1's p orbital along the axis of Vzz holds 0.71 electrons, and the two across it 0.55 each on average; Ga2's p orbital along the axis of Vzz holds 0.73 electrons, and the two across it 0.57 each on average. These counts move charge from anions to cations, so they compare only between sites with like neighbours, and to about 0.03 electron. In our tests an imbalance of under 0.2 electron followed the gradient poorly.", "At In, a coarser mesh of k-points may change the gradient by up to a quarter, or by 0.04 × 10²¹ V/m² where it is small.", "The remaining notes are on the crystal's structure and ground state.", "The crystal's relaxation moved far from the starting structure."]}, "run_times": {"this_property": ["r²SCAN single point with electric field gradients, 2 runs (9 atoms): 10 s (1,200 k-points) and 16 s (2,592 k-points) on 16 vCPUs (AMD EPYC).", "r²SCAN single point (9 atoms, 576 k-points): 23 s on 4 vCPUs (AMD EPYC).", "Together these used 8.5 vCPU-minutes."]}}